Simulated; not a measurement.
{"formula": "LaBi3", "space_group": "Pm-3m", "property": "plasma frequency and Fermi velocity", "method": {"name": "r²SCAN+rVV10", "program": "The DFT code and BoltzTraP2 26.3.1", "known_error": "In our tests on 28 metals, its plasma frequencies missed the measured ones by 13% in the median and were mostly too high, most of all in the magnets Fe and FeSn, at 1.7 and 2.6 times the measured."}, "notes": ["BoltzTraP2 interpolated the bands from 168 irreducible k-points. The sums over the Fermi surface are at 300 K, without spin–orbit coupling. The plasma frequency is Drude's, unscreened. All electrons are taken to have one mean free path λ, which isn't calculated. Correlations that make electrons heavier are left out."], "structure": {"cell": {"a": 4.976}, "sites": [["La", "1a", 0, 0, 0], ["Bi", "3c", 0, 0.5, 0.5]], "relaxed_in": "r²SCAN+rVV10", "starting_structure": "a calculated one from the Materials Project"}, "values": {"plasma_frequency_eV": 6.54, "rms_fermi_velocity_1e5_m_per_s": 9.63, "resistivity_times_mean_free_path_1e-16_ohm_m2": 11.6}, "ground_state": {"method": "r²SCAN+rVV10", "program": "dft", "energy_above_hull_meV_per_atom": 28, "magnetic_order": "none"}, "notes_on_the_results": {"notes": ["On their own k-mesh, these sums have 0.54 states per eV and atom at the Fermi level.", "The remaining notes are on the crystal's structure and ground state.", "Spin–orbit coupling takes the ground state's density of states at the Fermi level from 0.54 to 0.65 per eV per atom."]}, "run_times": {"this_property": ["r²SCAN+rVV10 single point with band energies, 3 runs (4 atoms, 500 k-points): from 7 s (bands at 84 k-points) to 9 s (bands at 168 k-points) on 4 vCPUs (AMD EPYC), summing to 24 s.", "r²SCAN+rVV10 single point with band energies, 2 runs (4 atoms, 500 k-points, bands at 320 k-points): 6 to 7 s each on 16 vCPUs (AMD EPYC).", "BoltzTraP2, band interpolation and Boltzmann transport, 3 runs (4 atoms): from 8 s (4 bands, 40 irreducible k-points) to 10 s (5 bands, 84 irreducible k-points) on 4 vCPUs (AMD EPYC), summing to 26 s.", "Together these used 6.8 vCPU-minutes."]}}